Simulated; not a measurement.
{"formula": "Ca2PtAuAl4", "space_group": "Amm2", "property": "orbital make-up of the electronic states", "method": {"name": "r²SCAN, with Löwdin's projections of the states", "program": "our DFT code", "known_error": "In our tests on 61 crystals, our DFT code and VASP agreed within 0.05 eV on a centre and 1 point on a share nine times in ten, but another choice of orbitals often changes a share by 10 to 60% of itself, and typically moves a centre by 0.1 eV, or by 0.3 for an early metal's d and 0.7 for a metal's p."}, "notes": ["Our DFT code projects the states on free atoms' orbitals, made orthogonal by Löwdin's method, and our own script averages over energy, so counts and shares are approximate.", "A shell's centre is the mean energy of the middle 80% of its filled states, over all its element's atoms, and its marks are the means around their 10% and 90% points. Its count includes its share of the bonds, so a formally empty shell has one too.", "Energies are from the Fermi level, and states are counted down to −12 eV, or −17 for Al 3p. A shell may have gaps between its marks, so its centre is a mean and needn't be a level. Weight in a distant band can pull a mark far out, and the centre too.", "Densities of states are of both spins, and are converged to about 5%, except beside narrow peaks and in dips. Those at the Fermi level are averaged over about 0.1 eV, so beside a steep edge they take in its tail.", "The rest of the states lies in shells that aren't named, such as most elements' outer s, or in no orbital, as between the atoms. Most metals' empty p shells aren't projected on, so their neighbours' counts and shares take in part of that weight.", "The empty d shell of Ca is projected on for the shares, and not for the counts.", "The d shell of Ca is wide enough to take in part of the neighbours' states, so its weight at the Fermi level can be too high.", "These states are calculated without spin–orbit coupling, which would split Au 5d and Pt 5d."], "structure": {"cell": {"a": 7.212, "b": 4.236, "c": 10.527}, "sites": [["Ca", "2a", 0, 0, 0], ["Ca", "2b", 0.5, 0, 0.1222], ["Pt", "2a", 0, 0, 0.2765], ["Au", "2b", 0.5, 0, 0.8428], ["Al", "4c", 0.1887, 0, 0.7173], ["Al", "4c", 0.3003, 0, 0.4034]], "relaxed_in": "r²SCAN", "starting_structure": "a calculated one from the Open Quantum Materials Database"}, "values": {"filled_shells": {"Pt 5d": {"electrons_per_atom": 9.1, "centre_eV": -4.09, "lower_mark_eV": -5.4, "upper_mark_eV": -2.5}, "Au 5d": {"electrons_per_atom": 9.6, "centre_eV": -5.89, "lower_mark_eV": -6.8, "upper_mark_eV": -4.7}, "Al 3p": {"electrons_per_atom": 2.5, "centre_eV": -2.95, "lower_mark_eV": -6.9, "upper_mark_eV": -0.5}}, "states_at_the_fermi_level_per_eV_per_atom": 0.38, "mean_states_per_eV_per_atom_in_ranges_from_the_fermi_level": {"−1.5 to 0 eV": 0.44, "−0.3 to 0 eV": 0.39, "0 to 0.3 eV": 0.35, "0 to 1.5 eV": 0.24}, "shares_at_the_fermi_level_percent": {"Al 3p": 51, "Ca 3d": 24, "Pt 5d": 5, "Au 5d": 2, "the rest": 18}, "states_at_the_fermi_level_per_eV_per_atom_of_its_element": {"Ca 3d": 0.36, "Pt 5d": 0.16, "Au 5d": 0.066, "Al 3p": 0.38}}, "ground_state": {"method": "r²SCAN", "program": "our DFT code", "energy_above_hull_meV_per_atom": 26, "magnetic_order": "none"}, "notes_on_the_results": {"notes": ["Within 1.5 eV of the Fermi level the density of states, per eV and atom and averaged over about 0.1 eV, is highest (0.59) at −1.30 eV. It stays above half of that from −2.78 to +0.42 eV, which reaches beyond those 1.5 eV. Within 1.5 eV of the Fermi level it is lowest (0.13) at +1.30 eV."]}, "run_times": {"this_property": ["Our DFT code, r²SCAN single point with density of states, 2 runs (8 atoms, 405 k-points, 2,601-point k-mesh for the density of states): 28 to 31 s each on 16 vCPUs (AMD EPYC).", "Of these, the runs added for the analysis of the shells (methods run: r²SCAN) used 8.3 vCPU-minutes.", "Of these, the runs added for the analysis of the Fermi level (methods run: r²SCAN) used 7.5 vCPU-minutes.", "A calculation may also rest on runs that weren't added for it."]}}